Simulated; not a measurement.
{"property": "formation energy and charge levels of a defect in a 2D semiconductor or insulator", "host": "monolayer GeS (puckered)", "formula": "GeS", "defect": "Si on a site of S", "symbol": "Si_S", "series": ["Atoms on a site of S, in monolayer GeS, with what is put in changing", "Monolayers with Si on the site of an anion, with the host changing"], "method": "Plane-wave PAW DFT in our DFT code, on a free-standing monolayer that repeats only in its plane, with no symmetry and no vibrations. r²SCAN+rVV10 made 93 rough relaxations in a cell of 48 sites at one k-point, from different sites, remade bonds, random moves and net spins, and from the lowest neutral shapes among 120 relaxations in a learned potential. The search had no starts from the learned potential PET-MAD. In 3,051 other cases its starts gave a neutral form over 0.1 eV (4% of a typical gap) below the other first starts' in 1.0%, and such a form of another defect in 2.4%. That test covered only neutral states. r²SCAN+rVV10 relaxed the lowest few at each charge in the main cell of 100 sites at Γ, and HSE06, which has no dispersion here, relaxed the lowest few of those, and each charge's shape at the next. r²SCAN+rVV10 also tried HSE06's lowest. rev-vdW-DF2 relaxed only r²SCAN+rVV10's lowest, or failing that HSE06's. Each of these three functionals has its own lattice, which is held. Forces were brought under 0.025 eV/Å. The charges from −2 to +2 were tried. The screened hybrid is a single point on HSE06's structure. It is r²SCAN with a share of exact exchange that follows the sheet's calculated screening, from 12% at short range to 100% at long range. Spin–orbit coupling is only in the values that name it, which are single points with any moment along the normal. Each listed charge's lowest state in the main cell was tested by our DFT code's search for lower electronic states. A charged cell is corrected to a lone defect by our own form of the dielectric-slab correction (after Komsa and others, Phys. Rev. X 4, 031044), with r²SCAN+rVV10's static polarisabilities and the far atoms' potentials.", "lab_check_and_known_error": "This kind missed its lab check for levels, sites and ionisation energies, and passed it for the type of doping. The levels were measured by tunnelling in Mo and W dichalcogenides on substrates, while these sheets are free, and are themselves uncertain by 0.1 to 0.35 eV. With spin–orbit shifts added, HSE06's one-electron levels missed 21 measured depths by 0.30 eV on average (14% of the gap, against a mark of 10%), mostly by being shallower, and ordered 87% of clearly different pairs rightly. Its charge transition levels missed 12 by 0.29 eV (15%), the screened hybrid's by 0.27 (14%), and both ordered only 55% rightly. HSE06 had the measured type of doping in 24 of 26 cases, and the site, shape or spin in 10 of 14, some of them measured on thicker crystals, and two hosts' ionisation energies missed by 3% on average. Before doubtful measurements were set aside those were 25 of 29, 10 of 15 and, for three hosts, 6%. No formation energy was checked against a measurement. In r²SCAN+rVV10, and mostly in Mo and W dichalcogenides, a cell about twice as large moved formation energies and levels by 0.02 eV on average (under 1% of the mean energy or gap), though a shallow carrier's can move by 0.2. In that functional VASP repeated 49 formation energies to 0.02 eV on average (0.7% of their mean size), and 99 levels to under 0.01 eV (0.3% of the gap). In 59 cases from across this kind, a search with three times the starts found an HSE06 state that was over 0.1 eV lower (4% of a typical gap) at 10 of 195 charges, by up to 0.85 eV, though at none in a Mo or W dichalcogenide.", "definitions": "A defect counts as named while its guests stay near their sites and no other atom leaves its own by most of a bond. Other defects of the same atoms, such as swaps, weren't searched in full. Charge transition levels are thermodynamic, between the lowest shapes and spins found at each charge, and include the weakly screened energy of charging a sheet in vacuum. Of the band gaps, only the screened hybrid's and G₀W₀'s have that energy too, so a level just beyond another method's edge (a negative depth) can be inside a free sheet's gap. The screened hybrid's depths can be a few tenths of an eV too large, as its gap is mostly wider than G₀W₀'s and lacks spin–orbit coupling. A substrate or a dielectric would narrow the gap, and make donors and acceptors shallower. A carrier spreads over the cell if its mean weight on the outer half of the atoms is over 60% of that on all. A charge that is only such a carrier isn't counted, and a method that doesn't hold a charge has no value for its levels. A defect that is positive at mid-gap acts as a donor, and one that is negative as an acceptor, while a neutral one may still be a deep trap. There two charges are given where a level lies within 0.1 eV, and a neutral defect's spread carrier counts as given up. The screening length is 2π times the in-plane polarisability. One-electron levels are Kohn–Sham eigenvalues above that method's valence band, aligned by the far atoms with no charge correction. They're among the ten bands on either side of the last filled one, less those that spread over the cell. Without spin or spin–orbit coupling each holds two electrons. HSE06's solid reservoirs have r²SCAN+rVV10's cells, which are scaled to its own minimum unless they hold layers, chains or molecules. In a limit that is rich in one of the host's elements, the monolayer sets the other's, and no further compound is considered. A method in which the monolayer is unstable against its elements has no such limits. Heights count from the bent sheet, and nearest atoms are in Å from the defect's middle, with z along the normal. Moments are Hirshfeld's. A small v is a vacancy.", "notes": ["In HSE06 and r²SCAN+rVV10 neutral Si_S is metastable, since the same atoms are lower as another defect, which is described at the end. No barrier between them was calculated, and no other neutral value is of that form.", "Si_S(+2) fits the model of its charge poorly, so its correction is less sure.", "Si_S(-2) fits the model of its charge poorly, so its correction is less sure."], "host_values": {"lattice_constants_Å": {"HSE06": [3.543, 4.653], "r²SCAN+rVV10": [3.533, 4.606], "rev-vdW-DF2": [3.67, 4.376]}, "bonds_in_HSE06_Å": {"Ge–S": [2.4, 2.41]}, "band_gap_eV": {"HSE06": 2.46, "screened hybrid": 3.46, "r²SCAN+rVV10": 1.98, "rev-vdW-DF2": 1.65, "r²SCAN+rVV10 with spin–orbit coupling": 1.96, "G₀W₀ from r²SCAN, on HSE06's structure": 3.44}, "valence_band_from_the_vacuum_eV": {"HSE06": -5.59, "screened hybrid": -6.14, "r²SCAN+rVV10": -5.34, "rev-vdW-DF2": -5.16, "r²SCAN+rVV10 with spin–orbit coupling": -5.34}, "static_screening_length_in_r²SCAN+rVV10_Å": 34.8, "carriers_trapped_by_the_perfect_sheet": {"about": "In the same cells and methods, the sheet with no defect was searched for a pair of holes or of electrons that traps itself, from joined atoms and broken bonds, and in HSE06 for a single carrier, from a few distortions. A positive depth means that they are lower trapped than in the band, and a negative one that the state is metastable. No barrier to trapping was calculated, and none of this was checked against a measurement.", "states": [{"carriers": "an electron", "structure_in_HSE06": "No bond is made or broken. The sheet bends by 0.1 Å across the cell. The largest moment is 0.28 μB, on Ge.", "transition": "(0/-1)", "below_the_conduction_band_eV": {"HSE06": -0.33, "screened hybrid": 0.19}}, {"carriers": "two electrons", "structure_in_HSE06": "One S lies 0.87 Å outwards and 0.64 Å sideways from a site of S, with 2 Ge at 2.31 Å. From it, that site's other neighbours are 1 Ge at 3.06 Å. Of the host's atoms, these have drawn apart: Ge–S from 2.41 to 3.12 Å and Ge–S from 2.41 to 3.13 Å. The sheet bends by 0.4 Å across the cell.", "transition": "(0/-2)", "below_the_conduction_band_eV": {"HSE06": -0.29, "screened hybrid": 0.2, "r²SCAN+rVV10": -0.5}}, {"carriers": "a hole", "structure_in_HSE06": "No bond is made or broken. The sheet bends by 0.2 Å across the cell. The largest moment is 0.40 μB, on Ge.", "transition": "(+1/0)", "above_the_valence_band_eV": {"HSE06": -0.45, "screened hybrid": 0.01}}, {"carriers": "two holes", "structure_in_HSE06": "One S lies 0.40 Å outwards and 1.13 Å sideways from a site of S, with 3 Ge at 2.27, 2.50 and 2.58 Å. From it, that site's other neighbours are 1 Ge at 4.03 Å. The sheet bends by 0.5 Å across the cell.", "transition": "(+2/0)", "above_the_valence_band_eV": {"HSE06": -0.61, "screened hybrid": -0.24, "r²SCAN+rVV10": -0.97}}]}, "formation_energy_eV_per_formula_unit": {"HSE06": -0.44, "r²SCAN+rVV10": -0.32, "rev-vdW-DF2": -0.46}}, "formation_energy_when_neutral_eV": {"caution": "Some of these results are doubtful; see the notes after them.", "from diamond-structure Si and α-S": {"HSE06": 2.71, "r²SCAN+rVV10": 2.8, "rev-vdW-DF2": 2.63}, "on the two limits": "They are lower bounds, since a guest's own compounds with the host's elements may form first, which can raise them by several eV.", "Ge-rich, with Si from diamond-structure Si": {"HSE06": 2.27, "r²SCAN+rVV10": 2.48, "rev-vdW-DF2": 2.17}, "S-rich, with Si from diamond-structure Si": {"HSE06": 2.71, "r²SCAN+rVV10": 2.8, "rev-vdW-DF2": 2.63}, "notes_on_the_results": {"caution": ["At the charge 0 the same atoms were 0.5 eV lower as another defect, in HSE06, which isn't counted."]}}, "charge_with_the_Fermi_level_at_mid_gap": {"HSE06": "0", "screened hybrid": "0", "r²SCAN+rVV10": "0", "rev-vdW-DF2": "0"}, "charges_stable_within_the_gap": {"HSE06": [1, 0, -1], "screened hybrid": [1, 0, -1, -2]}, "charge_transition_levels": [{"transition": "(+2/+1)", "from_the_vacuum_eV": {"HSE06": -6.22, "screened hybrid": -6.41, "r²SCAN+rVV10": -6.21, "rev-vdW-DF2": -5.77, "r²SCAN+rVV10 with spin–orbit coupling": -6.22}, "above_the_valence_band_eV": {"HSE06": -0.63, "screened hybrid": -0.26, "r²SCAN+rVV10": -0.88, "rev-vdW-DF2": -0.61, "r²SCAN+rVV10 with spin–orbit coupling": -0.88}, "below_the_conduction_band_eV": {"HSE06": 3.09, "screened hybrid": 3.73, "r²SCAN+rVV10": 2.86, "rev-vdW-DF2": 2.27, "r²SCAN+rVV10 with spin–orbit coupling": 2.84}, "notes_on_the_results": {"caution": ["In HSE06 and the screened hybrid the perfect sheet's own level for trapped holes is deeper than this one or within 0.2 eV of it, so in this step the defect holds them little better, if at all."]}}, {"transition": "(+1/0)", "caution": "Some of these results are doubtful; see the notes after them.", "from_the_vacuum_eV": {"HSE06": -5.32, "screened hybrid": -5.39, "r²SCAN+rVV10": -5.31, "rev-vdW-DF2": -5.1, "r²SCAN+rVV10 with spin–orbit coupling": -5.31}, "above_the_valence_band_eV": {"HSE06": 0.27, "screened hybrid": 0.75, "r²SCAN+rVV10": 0.03, "rev-vdW-DF2": 0.05, "r²SCAN+rVV10 with spin–orbit coupling": 0.02}, "below_the_conduction_band_eV": {"HSE06": 2.19, "screened hybrid": 2.71, "r²SCAN+rVV10": 1.95, "rev-vdW-DF2": 1.6, "r²SCAN+rVV10 with spin–orbit coupling": 1.93}, "notes_on_the_results": {"caution": ["At the charge 0 the same atoms were 0.5 eV lower as another defect, in HSE06, which isn't counted."]}}, {"transition": "(0/-1)", "caution": "Some of these results are doubtful; see the notes after them.", "from_the_vacuum_eV": {"HSE06": -3.85, "screened hybrid": -3.98, "r²SCAN+rVV10": -3.99, "rev-vdW-DF2": -3.94, "r²SCAN+rVV10 with spin–orbit coupling": -3.99}, "above_the_valence_band_eV": {"HSE06": 1.74, "screened hybrid": 2.16, "r²SCAN+rVV10": 1.35, "rev-vdW-DF2": 1.22, "r²SCAN+rVV10 with spin–orbit coupling": 1.35}, "below_the_conduction_band_eV": {"HSE06": 0.72, "screened hybrid": 1.3, "r²SCAN+rVV10": 0.63, "rev-vdW-DF2": 0.43, "r²SCAN+rVV10 with spin–orbit coupling": 0.61}, "notes_on_the_results": {"caution": ["At the charge 0 the same atoms were 0.5 eV lower as another defect, in HSE06, which isn't counted."]}}, {"transition": "(-1/-2)", "from_the_vacuum_eV": {"HSE06": -3.07, "screened hybrid": -3.09, "r²SCAN+rVV10": -3.04, "rev-vdW-DF2": -3.18, "r²SCAN+rVV10 with spin–orbit coupling": -3.05}, "above_the_valence_band_eV": {"HSE06": 2.52, "screened hybrid": 3.05, "r²SCAN+rVV10": 2.29, "rev-vdW-DF2": 1.98, "r²SCAN+rVV10 with spin–orbit coupling": 2.29}, "below_the_conduction_band_eV": {"HSE06": -0.06, "screened hybrid": 0.41, "r²SCAN+rVV10": -0.31, "rev-vdW-DF2": -0.32, "r²SCAN+rVV10 with spin–orbit coupling": -0.33}}], "agreement_of_the_methods": "HSE06, r²SCAN+rVV10 and rev-vdW-DF2 agree on the sign of the formation energy from the elements, and span 0.17 eV, or 6% of the largest. HSE06, screened hybrid, r²SCAN+rVV10 and rev-vdW-DF2 agree on its charge at mid-gap. From the vacuum, the 4 functionals' (+2/+1) levels span 0.64 eV, or 26% of HSE06's gap. From the vacuum, the 4 functionals' (+1/0) levels span 0.29 eV, or 12% of HSE06's gap. From the vacuum, the 4 functionals' (0/-1) levels span 0.14 eV, or 6% of HSE06's gap. From the vacuum, the 4 functionals' (-1/-2) levels span 0.14 eV, or 6% of HSE06's gap.", "states": [{"charge": 2, "method": "HSE06", "net_spin_μB": 0, "structure": "One Si lies 0.60 Å inwards and 0.66 Å sideways from a site of S, with 1 S at 2.23 Å and 3 Ge at 2.36, 2.42 and 2.59 Å. The sheet bends by 0.5 Å across the cell.", "Bader_charges_e": ["Si +0.58"], "one_electron_levels_in_the_gap_eV": {"HSE06": ["0.95: empty, 57% on Ge, 31% on S, 12% on Si", "1.87: empty, 61% on Ge, 30% on S, 9% on Si", "2.26: empty, 63% on Ge, 30% on S, 7% on Si"], "r²SCAN+rVV10 with spin–orbit coupling": ["0.36 (×2): empty", "1.44 (×2): empty", "1.84 (×2): empty"]}, "charge_correction_eV": 2.62, "nearest_atoms": ["Si 0.00 0.00 0.13", "S 1.13 1.60 -0.93", "Ge -2.09 1.10 0.14", "Ge 1.65 1.07 1.55", "Ge -0.36 -1.50 -1.95", "S 3.29 -0.50 0.95", "S 1.44 -2.84 -1.19", "Ge -2.13 -3.51 1.07", "Ge 1.36 -3.51 1.15", "S -3.83 -0.22 0.53", "S -2.25 2.23 -1.77", "S -2.17 -2.86 -1.31"], "next_states_found": [{"higher_by_eV": {"HSE06": 0.2}, "net_spin_μB": 0, "structure": "One Si lies 0.08 Å inwards and 0.64 Å sideways from a site of S, with 4 Ge at 2.45, 2.52, 2.59 and 2.65 Å. Around a taken site of S, Ge–Ge has closed from 3.91 to 3.35 Å. The sheet bends by 0.7 Å across the cell."}]}, {"charge": 1, "method": "HSE06", "net_spin_μB": 1, "structure": "One Si lies 0.63 Å inwards and 0.53 Å sideways from a site of S, with 1 S at 2.27 Å and 3 Ge at 2.41, 2.44 and 2.52 Å. The sheet bends by 0.3 Å across the cell.", "largest_moments_μB": ["Ge 0.39", "Si 0.14", "Ge 0.12", "S 0.06", "S 0.05"], "Bader_charges_e": ["Si +0.39"], "one_electron_levels_in_the_gap_eV": {"HSE06": ["0.07: up, filled, 49% on Ge, 39% on S, 11% on Si", "2.03: up, empty, 58% on Ge, 29% on S, 13% on Si", "1.05: down, empty, 56% on Ge, 28% on S, 16% on Si", "2.05: down, empty, 59% on Ge, 29% on S, 12% on Si"], "r²SCAN+rVV10 with spin–orbit coupling": ["0.03: filled", "0.58: empty", "1.53 (×2): empty"]}, "charge_correction_eV": 0.66, "nearest_atoms": ["Si 0.00 0.00 0.19", "S 1.17 1.69 -0.78", "Ge 1.69 0.95 1.62", "Ge -2.05 1.25 0.63", "Ge -0.22 -1.40 -1.89", "Ge -2.01 -3.41 1.03", "S -3.76 -0.30 0.63", "Ge 1.46 -3.44 1.07", "S 3.37 -0.55 0.93", "S -2.18 2.22 -1.46", "S 1.56 -2.86 -1.27"], "next_states_found": [{"higher_by_eV": {"HSE06": 0.19}, "net_spin_μB": 1, "structure": "One Si lies 0.15 Å inwards and 0.52 Å sideways from a site of S, with 4 Ge at 2.49 (×2), 2.55 and 2.65 Å. The sheet bends by 0.4 Å across the cell."}]}, {"charge": 0, "method": "HSE06", "net_spin_μB": 0, "structure": "One Si lies 0.63 Å inwards and 0.38 Å sideways from a site of S, with 1 S at 2.35 Å and 3 Ge at 2.41, 2.47 and 2.50 Å. The sheet bends by 0.3 Å across the cell.", "Bader_charges_e": ["Si +0.19"], "one_electron_levels_in_the_gap_eV": {"HSE06": ["0.03: filled, 52% on Ge, 29% on S, 19% on Si", "0.32: filled, 55% on Ge, 28% on S, 17% on Si", "2.21: empty, 56% on Ge, 29% on S, 15% on Si"], "r²SCAN+rVV10 with spin–orbit coupling": ["0.01 (×2): filled", "0.27 (×2): filled", "1.69 (×2): empty"]}, "nearest_atoms": ["Si 0.00 0.00 0.24", "S 1.28 1.76 -0.65", "Ge 1.76 0.86 1.66", "Ge -1.95 1.33 1.03", "Ge -0.05 -1.29 -1.87", "S -2.05 2.23 -1.19", "Ge -1.85 -3.29 0.96", "Ge 1.61 -3.33 0.99", "S -3.63 -0.37 0.68", "S 3.50 -0.56 0.90", "S 1.72 -2.84 -1.34", "S -1.89 -2.76 -1.35"], "next_states_found": [{"higher_by_eV": {"HSE06": 0.09}, "net_spin_μB": 0, "structure": "One Si lies 0.25 Å inwards and 0.17 Å sideways from a site of S, with 3 Ge at 2.45 and 2.49 (×2) Å. The sheet bends by 0.5 Å across the cell."}, {"higher_by_eV": {"HSE06": 0.54}, "net_spin_μB": 2, "structure": "One Si lies 0.07 Å outwards and 0.30 Å sideways from a site of S, with 3 Ge at 2.44 and 2.49 (×2) Å. The sheet bends by 0.2 Å across the cell."}]}, {"charge": -1, "method": "HSE06", "net_spin_μB": 1, "structure": "One Si lies 0.06 Å inwards and 0.28 Å sideways from a site of S, with 3 Ge at 2.44 and 2.48 (×2) Å. The sheet bends by 0.3 Å across the cell.", "largest_moments_μB": ["Si 0.38", "Ge 0.19", "Ge 0.08", "Ge 0.08"], "Bader_charges_e": ["Si -0.19"], "one_electron_levels_in_the_gap_eV": {"HSE06": ["0.30: up, filled, 54% on Ge, 24% on Si, 23% on S", "0.36: up, filled, 54% on Ge, 29% on S, 16% on Si", "0.97: up, filled, 42% on Ge, 31% on Si, 27% on S", "0.36: down, filled, 54% on Ge, 23% on Si, 22% on S", "0.49: down, filled, 55% on Ge, 28% on S, 18% on Si", "1.99: down, empty, 48% on Ge, 30% on Si, 22% on S"], "r²SCAN+rVV10 with spin–orbit coupling": ["0.29: filled", "0.34 (×2): filled", "0.44: filled", "0.85: filled", "1.57: empty"]}, "charge_correction_eV": 0.66, "nearest_atoms": ["Si 0.00 0.00 0.77", "Ge 1.84 1.55 1.36", "Ge -1.84 1.55 1.36", "Ge 0.00 -0.55 -1.60", "Ge 1.71 -2.48 0.89", "Ge -1.71 -2.48 0.89", "S 1.77 2.55 -0.86", "S -1.77 2.55 -0.86", "S 1.83 -2.12 -1.44", "S -1.83 -2.12 -1.44", "S -3.64 0.07 0.76", "S 3.64 0.07 0.76"], "next_states_found": [{"higher_by_eV": {"HSE06": 0.37}, "net_spin_μB": 1, "structure": "One Si lies 0.50 Å inwards and 0.20 Å sideways from a site of S, with 1 S at 2.25 Å and 3 Ge at 2.43 and 2.46 (×2) Å. Of the host's atoms, these have drawn apart: Ge–S from 2.41 to 3.37 Å. The sheet bends by 0.3 Å across the cell."}]}, {"charge": -2, "method": "HSE06", "net_spin_μB": 0, "structure": "One Si lies 0.33 Å inwards and 0.40 Å sideways from a site of S, with 5 Ge at 2.44, 2.49 (×2) and 2.75 (×2) Å. Of the host's atoms, these have drawn apart: Ge–S from 2.41 to 2.98 Å and Ge–S from 2.41 to 2.99 Å. The sheet bends by 0.3 Å across the cell.", "Bader_charges_e": ["Si -0.23"], "one_electron_levels_in_the_gap_eV": {"HSE06": ["0.45: filled, 55% on Ge, 23% on S, 22% on Si", "0.54: filled, 52% on Ge, 30% on S, 18% on Si", "1.02: filled, 59% on Ge, 22% on S, 19% on Si"], "r²SCAN+rVV10 with spin–orbit coupling": ["0.42 (×2): filled", "0.52 (×2): filled", "0.99 (×2): filled"]}, "charge_correction_eV": 2.63, "nearest_atoms": ["Si 0.00 0.00 0.56", "Ge 1.77 1.57 1.35", "Ge -1.77 1.57 1.35", "Ge 0.00 -0.47 -1.84", "Ge 1.57 -2.18 1.15", "Ge -1.57 -2.18 1.15", "S 1.83 -2.03 -1.23", "S -1.83 -2.03 -1.23", "S -1.77 2.64 -0.85", "S 1.77 2.64 -0.85", "S 3.66 0.20 0.80", "S -3.66 0.20 0.80"]}], "lowest_neutral_shapes_of_the_search": [{"method": "r²SCAN+rVV10, roughly, in the small cell", "above_the_lowest_eV": 0.0, "net_spin_μB": 0, "structure": "One Si lies 0.56 Å inwards and 0.43 Å sideways from a site of S, with 1 S at 2.36 Å and 3 Ge at 2.41 and 2.48 (×2) Å. The sheet bends by 0.2 Å across the cell."}, {"method": "r²SCAN+rVV10, roughly, in the small cell", "above_the_lowest_eV": 0.09, "net_spin_μB": 0, "structure": "One Si lies 0.19 Å inwards and 0.07 Å sideways from a site of S, with 3 Ge at 2.42 and 2.48 (×2) Å. The sheet bends by 0.2 Å across the cell."}, {"method": "r²SCAN+rVV10, roughly, in the small cell", "above_the_lowest_eV": 0.11, "net_spin_μB": 0, "structure": "One Si lies 0.79 Å inwards and 0.50 Å sideways from a site of S, with 1 S at 2.22 Å and 3 Ge at 2.43 and 2.46 (×2) Å. Of the host's atoms, these have drawn together: Ge–Ge from 3.90 to 2.69 Å. Of the host's atoms, these have drawn apart: Ge–S from 2.41 to 3.09 Å. The sheet bends by 0.4 Å across the cell."}, {"method": "r²SCAN+rVV10, roughly, in the small cell", "above_the_lowest_eV": 0.41, "net_spin_μB": 2, "structure": "One Si lies 0.13 Å outwards and 0.26 Å sideways from a site of S, with 3 Ge at 2.43, 2.47 and 2.49 Å."}], "the_same_neutral_atoms_as_another_defect": {"lower_by_eV": {"HSE06": 0.49, "r²SCAN+rVV10": 0.49}, "method": "HSE06", "net_spin_μB": 0, "structure": "One Ge lies 0.97 Å beyond the sheet's outer plane of atoms, in a hollow, with 1 S at 2.37 Å, 1 Si at 2.48 Å and 1 Ge at 2.58 Å. One Si lies 0.54 Å inwards and 0.46 Å sideways from a site of S, with 1 S at 2.27 Å and 3 Ge at 2.48 (×2) and 2.52 Å. A site of Ge is empty, and around it S–S is 3.60 Å, against 3.54 Å in the perfect sheet. Those two sites are 2.42 Å apart. The sheet bends by 0.5 Å across the cell."}, "run_times": ["r²SCAN+rVV10 single point in our DFT code (48 atoms): 17 s on 4 vCPUs (AMD EPYC).", "r²SCAN+rVV10 rough relaxations of the search, up to eight in turn, in our DFT code, 19 runs (48 atoms): 43 to 1,211 s each on 4 vCPUs (AMD EPYC 9755).", "relaxations with a learned potential, and not DFT (48 atoms): 25 s on one shared H100.", "r²SCAN+rVV10 single point in our DFT code, 7 runs (100 atoms): 32 to 138 s each on 16 vCPUs (AMD EPYC, AMD EPYC 9755, Intel Xeon, Intel Xeon 6975P-C).", "r²SCAN+rVV10 relaxation in our DFT code, 18 runs (100 atoms): 96 to 437 s each on 16 vCPUs (AMD EPYC 9755, Intel Xeon 6975P-C, Intel Xeon Platinum 8488C).", "HSE06 single point in our DFT code (100 atoms): 12 s on one H200.", "HSE06 relaxation in our DFT code, 19 runs (100 atoms): 14 to 43 s each on one H100.", "r²SCAN+rVV10 search for a lower electronic state in our DFT code, 7 runs (100 atoms): 186 to 327 s each on 16 vCPUs (AMD EPYC 9755, Intel Xeon 6975P-C).", "HSE06 search for a lower electronic state in our DFT code, 7 runs (100 atoms): 29 to 38 s each on one H100.", "screened hybrid single point in our DFT code (100 atoms): 23 s on one H200.", "screened hybrid single point with a search for a lower electronic state in our DFT code, 5 runs (100 atoms): 36 to 73 s each on one H100.", "rev-vdW-DF2 single point in our DFT code (100 atoms): 49 s on 16 vCPUs (Intel Xeon).", "rev-vdW-DF2 relaxation with a search for a lower electronic state in our DFT code, 5 runs (100 atoms): 96 to 279 s each on 16 vCPUs (AMD EPYC 9755, Intel Xeon 6975P-C, Intel Xeon Platinum 8488C).", "r²SCAN+rVV10 spin–orbit single point in our DFT code (100 atoms): 9 s on one H200.", "r²SCAN+rVV10 spin–orbit single point with a search for a lower electronic state in our DFT code, 5 runs (100 atoms): 11 to 26 s each on one H100."]}